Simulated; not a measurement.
{"series": "dissociative adsorption, as the cover of the other sites changes (reaction: Ga(CH₃)₃(g) → Ga(CH₃)₂* + CH₃*; crystal: Ge; face: (001)-2×1; at the two atoms of one dimer (bare Ge and bare Ge))", "what_changes": "the cover of the other sites", "about": "These values are gathered from the members' own records, and the series may have further members that aren't given here. A pair of members is compared in the methods that have both. The methods disagree on it if two put it in opposite orders, each by more than any stated margin, and it's otherwise too close to tell if one is within that margin. Signs are counted likewise. A percentage is null where the mean size is within the margin. Agreement between methods doesn't show that they're right.", "quantities": [{"quantity": "the reaction energy, in eV", "methods_and_checks": ["Plane-wave PAW DFT on slabs in the DFT code, with no zero-point terms. A learned potential proposed the structures, r²SCAN+rVV10 converged them, and any other method is a single point on those. This sort of step missed our check against measurements. Against 3 measured activation energies of hydrides' and HCl's sticking on Si(001) and Ge(001), with zero-point terms added and the lowest of our mechanisms for each, r²SCAN+rVV10 was off by 0.33 eV on average (98% of their mean size), and too low in each. On the same structures the error was 0.26 eV (77%) in HSE06-D3(BJ), 0.21 eV (62%) in rev-vdW-DF2, 0.19 eV (57%) in RPBE. An apparent activation energy of sticking is only a rough measure of the saddle's energy from the gas. RPBE has no dispersion term, so can put a state that dispersion binds, as it does a large adsorbed molecule, far too high. The methods' agreement is therefore also counted without it. A value “on a cluster” is a hybrid's on the slab, corrected to the named method on a cluster that is cut from it, and so isn't independent of that hybrid's."], "members": [{"member": "Cl", "r²SCAN+rVV10": -2.57, "HSE06-D3(BJ)": -2.66, "rev-vdW-DF2": -2.15, "RPBE": -1.26, "ωB97M-V on a cluster": -2.6}, {"member": "H", "r²SCAN+rVV10": -2.2, "HSE06-D3(BJ)": -2.34, "rev-vdW-DF2": -1.83, "RPBE": -1.21, "ωB97M-V on a cluster": -2.3}], "agreement": {"margin": 0.03, "all methods but RPBE and ωB97M-V on a cluster": {"on_each_member's_sign": {"agree": 2, "disagree": 0}, "on_each_pair's_order": {"agree": 1, "disagree": 0}}, "all methods": {"on_each_member's_sign": {"agree": 2, "disagree": 0}, "on_each_pair's_order": {"agree": 1, "disagree": 0}}, "HSE06-D3(BJ) against r²SCAN+rVV10": {"on_each_member's_sign": {"agree": 2, "disagree": 0}, "on_each_pair's_order": {"agree": 1, "disagree": 0}, "mean_difference": -0.115, "mean_absolute_difference_as_percent_of_the_mean_size": 4.8, "mean_absolute_difference_in_changes_between_members_as_percent_of_their_mean_size": 13.5}, "rev-vdW-DF2 against r²SCAN+rVV10": {"on_each_member's_sign": {"agree": 2, "disagree": 0}, "on_each_pair's_order": {"agree": 1, "disagree": 0}, "mean_difference": 0.395, "mean_absolute_difference_as_percent_of_the_mean_size": 16.6, "mean_absolute_difference_in_changes_between_members_as_percent_of_their_mean_size": 13.5}, "RPBE against r²SCAN+rVV10": {"on_each_member's_sign": {"agree": 2, "disagree": 0}, "on_each_pair's_order": {"agree": 1, "disagree": 0}, "mean_difference": 1.15, "mean_absolute_difference_as_percent_of_the_mean_size": 48.2, "mean_absolute_difference_in_changes_between_members_as_percent_of_their_mean_size": 86.5}, "ωB97M-V on a cluster against r²SCAN+rVV10": {"on_each_member's_sign": {"agree": 2, "disagree": 0}, "on_each_pair's_order": {"agree": 1, "disagree": 0}, "mean_difference": -0.065, "mean_absolute_difference_as_percent_of_the_mean_size": 2.7, "mean_absolute_difference_in_changes_between_members_as_percent_of_their_mean_size": 18.9}}}]}